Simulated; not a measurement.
{"formula": "SrZrPt", "space_group": "P4/nmm", "property": "electric field gradients and quadrupole couplings", "method": {"name": "r²SCAN", "program": "dft", "known_error": "These runs use's own PAW data, which differ from the ground state's."}, "notes": ["The gradients are for atoms at rest. Vzz is the tensor's principal value of largest size. A coupling is the size of eQVzz/h, for the isotope's tabulated quadrupole moment Q (Stone, IAEA, INDC(NDS)-0833, 2021).", "Spin–orbit coupling is left out, which can move the gradients at and beside Pt. In our tests it moved some heavy elements' by next to nothing, and Bi's in Bi₂Se₃ by over half.", "We haven't compared a gradient at Pt with measurement, so the known error doesn't cover it."], "caution": "Some of these results are doubtful; see the notes after them.", "values": {"sites": {"Sr": {"Vzz_1e21_V_per_m2": -3.09, "asymmetry": 0.0, "isotope": "87Sr", "quadrupole_coupling_size_MHz": 22.8, "highest_NQR_line_MHz": 3.8}, "Zr": {"Vzz_1e21_V_per_m2": 6.64, "asymmetry": 0.0, "isotope": "91Zr", "quadrupole_coupling_size_MHz": 28.3, "highest_NQR_line_MHz": 8.48}, "Pt": {"Vzz_1e21_V_per_m2": -17.3, "asymmetry": 0.0, "Vzz_axis": "along c"}}}, "structure": {"origin_choice": 2, "cell": {"a": 4.76, "c": 7.298}, "sites": [["Sr", "2c", 0.25, 0.25, 0.3687], ["Zr", "2a", 0.75, 0.25, 0], ["Pt", "2c", 0.25, 0.25, 0.8253]], "relaxed_in": "r²SCAN", "starting_structure": "a calculated one from the Alexandria database"}, "ground_state": {"method": "r²SCAN", "program": "dft", "energy_above_hull_meV_per_atom": null, "magnetic_order": "none"}, "notes_on_the_results": {"notes": ["By Löwdin's projections in the DFT code, Pt's d orbitals hold 8.90 electrons, and dxy + dx²−y² − (dxz + dyz)/2 − dz² is −0.10, with z along the axis of Vzz. These counts move charge from anions to cations, so they compare only between sites with like neighbours, and to about 0.03 electron. A positive imbalance makes Vzz more positive, but uneven p orbitals, which aren't counted, often outweigh it.", "The gradient at Pt is what is left of large parts that cancel.", "At Sr and Zr, a coarser mesh of k-points may change the gradient by up to a quarter, or by 0.04 × 10²¹ V/m² where it is small.", "The remaining notes are on the crystal's structure and ground state.", "We don't give the energy above the hull, which is in doubt."]}, "run_times": {"this_property": ["r²SCAN single point with electric field gradients (6 atoms, 2,304 k-points): 56 s on 4 vCPUs (Intel Xeon).", "r²SCAN single point with electric field gradients on a coarser k-mesh as a check (6 atoms, 1,210 k-points): 47 s on 4 vCPUs (Intel Xeon).", "r²SCAN single point (6 atoms, 576 k-points): 17 s on 4 vCPUs (AMD EPYC).", "Together these used 8.0 vCPU-minutes."]}}